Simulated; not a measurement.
{"subject": "Diffusion of one Rh adatom on Pt(100)", "series": ["Adatoms on Pt(100), in which the adatom changes", "Rh adatoms on metals' fcc (100) faces, in which the substrate's metal changes"], "substrate": "The cell has Pt₈₀ and one adatom, in 11.10 × 11.10 Å at 90°, and is 23.4 Å high. It was cut from the fcc crystal (a = 3.926 Å in r²SCAN+rVV10), with close-packed rows along x, and its lowest 32 atoms are held. The clean slab was relaxed in each semilocal method, also from one random shake, which found nothing lower by over 0.02 eV. No other reconstruction was tried, whatever the real face does.", "method": {"r²SCAN+rVV10": "Plane-wave PAW in the DFT code, with a cutoff of 570 eV (the middle of a smooth one), 3 × 3 k-points centred on Γ, Gaussian smearing of 0.15 eV extrapolated to zero, and a dipole correction. Spin is collinear, with a free moment. Each site and saddle is converged to 0.03 eV/Å on DFT's own forces, and each saddle's DFT curvature along its path is negative or nearly zero, unless a doubt says otherwise. Forces had an SCF tolerance of 1e-6 eV an atom, which is looser than the default. Each energy had the default, and the program's search for lower electronic states.", "PBEsol": "Converged in the same way at its own lattice constant (-0.2%), with a cutoff of 420 eV. Its points began at r²SCAN+rVV10's, and it had no search of its own for other sites or paths.", "RPBE": "Converged in the same way at its own lattice constant (+1.7%), with a cutoff of 420 eV. Its points began at r²SCAN+rVV10's, and it had no search of its own for other sites or paths.", "search": "The learned potential PET-MAD-S v1.6.0, corrected to this case's 23 r²SCAN+rVV10 points, proposed the structures. From 5 unlike places it found 1 site and traced 1 path between sites, and 2 exchanges with one surface atom, of which DFT followed the lowest if it came within about 0.6 eV of the hops. Every energy here is DFT's, but which sites a saddle joins, and the stability of each point in other directions, rest on that corrected potential.", "left_out": "The energies have no zero-point or thermal part, and no spin–orbit coupling. The cell is neutral, and the surface has no defects but those named."}, "known_errors": ["Against 87 measured barriers on flat faces, mostly of metals, r²SCAN+rVV10's median error is 26% (0.08 eV), more often too high than too low, which misses our mark of 20%. Between cases that share an adatom or a substrate and differ by over 0.1 eV, it has the right order in 169 of 186 pairs, with a mean error of 47% of the mean difference. The measurements have errors too, and those of different laboratories sometimes differ severalfold. On the 67 that all three have, the median errors are 25% in r²SCAN+rVV10, 26% in PBEsol and 19% in RPBE.", "Against 26 measured adsorption energies of metal atoms, nearly all on metals, r²SCAN+rVV10's median error is 26% (0.53 eV; always guessing the measured median gives 15%), and it binds too strongly in 21. That misses our mark of 10%.", "A harder search from other starts, begun on another potential, was made for 24 random cases of this sort. It changed none of 31 barriers by over 0.03 eV, and 2 more had a value in only one of the searches. Rearranged structures are only met by chance, and it met one over 0.1 eV below the usual search's lowest in 1 of those cases. In one its lowest site was 1.6 eV (20%) higher.", "In 15 random cases on flat metals, two more layers with a finer k-mesh and more vacuum changed barriers by a mean of 0.01 eV (2% of their mean size) and at most 0.03 eV, and adsorption energies by a mean of 0.04 eV (1% or less of their mean size) and at most 0.14 eV. In 1 case the larger cell gave no barrier. In one more the two cells' lowest sites were unlike structures, 2.8 eV apart.", "In 11 random cases on flat metals, a wider cell changed barriers by a mean of 0.01 eV (3% of their mean size) and at most 0.07 eV, and adsorption energies by a mean of 0.04 eV (1% of their mean size) and at most 0.11 eV. In one more the two cells' lowest sites were unlike structures, 1.1 eV apart."], "meanings": "An adsorption energy is from the clean slab and the free atom, and is negative where the atom binds. A barrier for hopping is the highest saddle on the lowest route that was found from the adatom's lowest site to a copy of it, less that site's energy. A structure counts as rearranged, and not as a site, if an atom of the slab has left its place, or if the adatom lies over 2 Å below where it would touch the slab from above (by covalent radii). In an exchange the adatom takes a surface atom's place, and that atom becomes the adatom. Its barrier also counts from the lowest site.", "energies_eV": {"barrier for hopping, in the easiest direction": {"r²SCAN+rVV10": 1.154, "PBEsol": 1.232, "RPBE": 1.028}, "barrier for exchange with a surface atom": {"r²SCAN+rVV10": 0.487, "PBEsol": 0.499, "RPBE": 0.387}, "adsorption energy": {"r²SCAN+rVV10": -5.16, "PBEsol": -5.826, "RPBE": -4.391}}, "agreement_between_methods": ["The barrier for hopping spans 0.204 eV among these 3 methods, or 18% of their mean size.", "The adsorption energy spans 1.435 eV among these 3 methods, or 28% of their mean size.", "Of the easiest hop and exchange, exchange is lower in r²SCAN+rVV10, PBEsol and RPBE.", "They agree on the sign of each energy that more than one of them gives."], "rates_per_second": {"about": "At 25, 100, 250 and 400 °C, for crossing one copy of that saddle from the site that its barrier counts from, by transition-state theory with no tunnelling or recrossing. Every method takes r²SCAN+rVV10's prefactors, which treat the adatom alone, on a held slab, as a quantum harmonic oscillator. The prefactors haven't been checked against measurements, and an error of 0.1 eV in a barrier changes a rate 49-fold at 25 °C and 5.6-fold at 400 °C.", "hopping, in the easiest direction": {"prefactor": "3.3e12, 3.3e12, 3.3e12, 3.2e12 (from vibrations of 3.8, 3.8 and 5.1 THz at the site, and 4.5 and 5.2 THz across the saddle)", "r²SCAN+rVV10": "1.0e-7, 8.5e-4, 2.5e1, 7.4e3", "PBEsol": "4.9e-9, 7.5e-5, 4.4e0, 1.9e3", "RPBE": "1.4e-5, 4.3e-2, 4.1e2, 6.5e4", "fastest_over_slowest": "2.8e3, 5.7e2, 92, 34"}, "exchange with a surface atom": {"prefactor": "3.3e12, 3.3e12, 3.3e12, 3.2e12 (assumed to be that for hopping in the easiest direction, so these rates may be tenfold off or more)", "r²SCAN+rVV10": "1.9e4, 8.6e5, 6.6e7, 7.3e8", "PBEsol": "1.2e4, 5.9e5, 5.1e7, 6.0e8", "RPBE": "9.4e5, 1.9e7, 6.1e8, 4.1e9", "fastest_over_slowest": "78, 33, 12, 6.9"}}, "routes_in_r²SCAN+rVV10": {"barrier for hopping, in the easiest direction": "Routes of this height span the whole plane. On the corrected potential one of them has 1 move, of 2.8 Å, and advances by (-2.8, 0.0) Å.", "barrier for exchange with a surface atom": "On the corrected potential the Pt atom that is pushed out ends 3.9 Å from where the adatom was."}, "sites_and_saddles_in_r²SCAN+rVV10": {"lowest site": {"place": "a fourfold hollow", "nearest_neighbours_A": "4 Pt at 2.56", "height_over_the_clean_slab's_outermost_atom_A": 1.61, "most_displaced_atom_of_the_slab": "Pt, by 0.11 Å", "adatom's_Bader_charge_e": 0.26, "adatom's_Hirshfeld_moment_muB": 1.23, "cell's_moment_muB": 3.16, "change_in_the_work_function_eV": -0.38, "atoms_around_the_adatom_A": "Rh 0.00 0.00 0.00; Pt -1.44 1.44 -1.54; Pt 1.44 1.44 -1.54; Pt -1.44 -1.44 -1.54; Pt 1.44 -1.44 -1.54; Pt 0.00 0.00 -3.49"}, "saddle of the hop": {"energy_over_the_lowest_site_eV": 1.154, "place": "a bridge", "nearest_neighbours_A": "2 Pt at 2.42", "height_over_the_clean_slab's_outermost_atom_A": 1.83, "most_displaced_atom_of_the_slab": "Pt, by 0.23 Å", "adatom's_Bader_charge_e": 0.3, "adatom's_Hirshfeld_moment_muB": 1.44, "cell's_moment_muB": 3.49, "change_in_the_work_function_eV": -0.51, "adatom's_rough_share_of_the_motion_along_the_path": 0.93, "atoms_around_the_adatom_A": "Rh 0.00 0.00 0.00; Pt 0.00 1.61 -1.80; Pt 0.00 -1.61 -1.80; Pt 2.77 -1.40 -1.79; Pt -2.77 1.40 -1.79; Pt -2.77 -1.40 -1.79; Pt 2.77 1.40 -1.79; Pt -1.36 0.00 -3.68; Pt 1.36 0.00 -3.68"}, "saddle of the exchange": {"energy_over_the_lowest_site_eV": 0.487, "nearest_neighbours_A": "1 Pt at 2.39, 2 Pt at 2.49, 1 Pt at 2.78", "height_over_the_clean_slab's_outermost_atom_A": 1.15, "most_displaced_atom_of_the_slab": "Pt, by 1.29 Å, with its neighbours 1 Rh at 2.39, 2 Pt at 2.51, 1 Pt at 2.76 Å", "adatom's_Bader_charge_e": 0.26, "adatom's_Hirshfeld_moment_muB": 1.11, "cell's_moment_muB": 3.56, "change_in_the_work_function_eV": -0.15, "adatom's_rough_share_of_the_motion_along_the_path": 0.54, "atoms_around_the_adatom_A": "Rh 0.00 0.00 0.00; Pt -1.67 -1.67 -0.37; Pt -1.04 1.97 -1.10; Pt 1.97 -1.04 -1.10; Pt 1.81 1.81 -1.08; Pt 0.37 0.37 -2.90; Pt -2.32 0.42 -2.96; Pt 0.42 -2.32 -2.96; Pt -3.92 -0.84 -1.11; Pt -0.84 -3.92 -1.11"}, "end of the exchange": {"nearest_neighbours_A": "1 Pt at 2.57, 1 Pt at 2.69, 2 Pt at 2.72, 1 Pt at 2.74, 2 Pt at 2.75, 2 Pt at 2.89", "height_over_the_clean_slab's_outermost_atom_A": -0.0, "most_displaced_atom_of_the_slab": "Pt, by 2.54 Å, with its neighbours 1 Rh at 2.57, 3 Pt at 2.59 Å", "place": "in the place of the atom that it pushed out", "adatom's_Bader_charge_e": 0.28, "adatom's_Hirshfeld_moment_muB": 0.86, "cell's_moment_muB": 3.45, "change_in_the_work_function_eV": -0.23, "atoms_around_the_adatom_A": "Rh 0.00 0.00 0.00; Pt -1.42 -1.42 1.60; Pt 1.34 1.34 -1.90; Pt 1.34 -1.41 -1.89; Pt -1.41 1.34 -1.89; Pt -1.42 -1.42 -1.86; Pt 2.75 -0.02 -0.01; Pt -0.02 2.75 0.00; Pt 0.05 -2.89 0.06; Pt -2.89 0.05 0.06; Pt -0.04 -0.04 -3.86; Pt 2.75 2.75 -0.01; Pt 2.77 -2.80 0.01; Pt -2.81 2.77 0.01; Pt -2.89 -2.89 0.06"}}, "clean_surface": {"work_function_eV": {"r²SCAN+rVV10": 5.83, "PBEsol": 5.8, "RPBE": 5.51}, "top_layer's_d_band_centre_from_the_Fermi_level_eV": {"r²SCAN+rVV10": {"Pt": -2.22}}}, "free_atom": {"moment_muB": {"r²SCAN+rVV10": 3.0, "PBEsol": 3.0, "RPBE": 3.0}}, "notes_on_the_results": {"doubts": ["The methods give the adatom unlike spins at its lowest site, with 1.2 μB in r²SCAN+rVV10, 0.0 μB in PBEsol and 0.6 μB in RPBE."]}, "run_times": ["r²SCAN+rVV10 relaxation of a bulk metal in the DFT code (1 atoms): 10 s on 8 vCPUs (AMD EPYC).", "r²SCAN+rVV10 relaxation of a clean slab (80 atoms): 942 s on 16 vCPUs (AMD EPYC).", "search for sites and paths on the learned potential PET-MAD-S v1.6.0 (81 atoms): 122 s on 8 vCPUs (Intel Xeon).", "r²SCAN+rVV10 single points that steer the search in the DFT code, 3 runs (81 atoms): 22 to 26 s each on one H100.", "search for sites and paths on the learned potential PET-MAD-S v1.6.0, corrected to the DFT points so far, 2 runs (81 atoms): 136 to 245 s each on 8 vCPUs (AMD EPYC, Intel Xeon).", "r²SCAN+rVV10 points that settle a minimum, and its search for lower states, in the DFT code, 2 runs (81 atoms): 59 to 76 s each on one H100.", "r²SCAN+rVV10 points that settle a saddle, and its search for lower states, in the DFT code, 2 runs (81 atoms): 80 to 188 s each on one H100.", "r²SCAN+rVV10 single point of a clean slab, with the search for lower states, in the DFT code (80 atoms): 872 s on 16 vCPUs (AMD EPYC).", "r²SCAN+rVV10 states of a free atom in the DFT code (1 atoms): 56 s on 8 vCPUs (AMD EPYC).", "r²SCAN+rVV10 single points for the adatom's vibrations in the DFT code, 2 runs (81 atoms): 51 to 74 s each on one H100.", "PBEsol relaxation of a bulk metal in the DFT code (1 atoms): 7 s on 8 vCPUs (AMD EPYC).", "PBEsol relaxation of a clean slab, 2 runs (80 atoms): 21 to 359 s each on 16 vCPUs (AMD EPYC).", "PBEsol single point of a clean slab, with the search for lower states, in the DFT code (80 atoms): 288 s on 16 vCPUs (AMD EPYC).", "PBEsol states of a free atom in the DFT code (1 atoms): 15 s on 8 vCPUs (AMD EPYC).", "PBEsol points that settle a minimum, and its search for lower states, in the DFT code (81 atoms): 40 s on one H100.", "PBEsol points that settle a saddle, and its search for lower states, in the DFT code, 2 runs (81 atoms): 43 to 44 s each on one H100.", "RPBE relaxation of a bulk metal in the DFT code (1 atoms): 8 s on 8 vCPUs (AMD EPYC).", "RPBE relaxation of a clean slab, 2 runs (80 atoms): 20 to 306 s each on 16 vCPUs (AMD EPYC).", "RPBE single point of a clean slab, with the search for lower states, in the DFT code (80 atoms): 298 s on 16 vCPUs (AMD EPYC).", "RPBE states of a free atom in the DFT code (1 atoms): 13 s on 8 vCPUs (AMD EPYC).", "RPBE points that settle a minimum, and its search for lower states, in the DFT code (81 atoms): 47 s on one H100.", "RPBE points that settle a saddle, and its search for lower states, in the DFT code, 2 runs (81 atoms): 39 to 45 s each on one H100."]}